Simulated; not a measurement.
{"formula": "BaLaZn2Ge2", "space_group": "P-3m1", "property": "surface energy and work function", "of": {"face": "(1 0 -1 0)", "termination": "ZnGe, with BaLa at 1.25 Å beneath it as cut"}, "method": {"name": "r²SCAN on a slab", "program": "dft", "known_error": "In our r²SCAN tests, work functions were 0.2 eV too low on average and up to 0.7 (37 faces of 16 crystals), and five elements' mean surface energies within 21% of measurement; compounds' are untested."}, "notes": ["The surface stress is rough: in our test on one face of a metal, it went from 0.8 to 1.9 N/m with the mesh and the thickness.", "The cut breaks 9.9 Zn–Ge (2.50 Å), 4.9 Ba–Ba (4.33 Å), 4.9 Ba–Ge (3.55 Å), 4.9 Ba–Zn (3.60 Å), 4.9 La–Ge (3.30 Å) and 4.9 La–Zn (3.25 Å) bonds per nm², for the two new faces together.", "The slab is bare and stoichiometric. A learned potential (PET-OMat) chose its cut and starting positions, from which r²SCAN relaxed it. A reconstruction may have been missed, and no other thickness was tried."], "caution": "Some of these results are doubtful; see the notes after them.", "values": {"surface_energy_J_per_m2": 1.23, "work_function_eV": 4.18, "tensile_surface_stress_averaged_over_directions_N_per_m": 1.2, "outer_atoms_move_out_from_slab_middle_A": {"Zn": 0.22, "Ge": -0.15}}, "structure": {"cell": {"a": 4.331, "c": 9.343}, "sites": [["Ba", "1a", 0, 0, 0], ["La", "1b", 0, 0, 0.5], ["Zn", "2d", "1/3", "2/3", 0.2772], ["Ge", "2d", "1/3", "2/3", 0.7309]], "relaxed_in": "r²SCAN", "starting_structure": "a calculated one from the Alexandria database", "slab": {"atoms": 24, "thickness_A": 15.0, "surface_cell": {"a": 4.33, "b": 9.34, "gamma": 90.0}}}, "ground_state": {"method": "r²SCAN", "program": "dft", "energy_above_hull_meV_per_atom": 5, "magnetic_order": "none"}, "notes_on_the_results": {"notes": ["Those differ slightly, which adds to the error of any difference between the runs, and can by itself fail a check.", "Another cut of this face gives 1.15 J/m²."]}, "run_times": {"this_property": ["The learned potential PET-OMat, first guess at the structure, which DFT may not use (6 atoms): 9 s on 4 vCPUs (AMD EPYC).", "The learned potential PET-OMat, screening and relaxations of candidate slabs, 3 runs (at most 112 atoms): from 40 s (1 face) to 3.5 min (13 faces) on 16 vCPUs (AMD EPYC), summing to 5.4 min.", "r²SCAN relaxation in a fixed cell, 6 runs (cell with vacuum): from 25 s (12 atoms, 81 k-points, 7 steps) to 2.6 min (24 atoms, 36 k-points, 6 steps) on 16 vCPUs, summing to 5.8 min.", "r²SCAN single point, 4 runs: from 18 s (6 atoms, 1,183 k-points) to 74 s (6 atoms, 1,482 k-points) on 4 vCPUs (Intel Xeon), summing to 3.5 min.", "r²SCAN single point, 7 runs: from 16 s (12 atoms, 728 k-points) to 1.9 min (24 atoms, 78 k-points, cell with vacuum) on 16 vCPUs, summing to 6.1 min.", "r²SCAN single point (24 atoms, 104 k-points, cell with vacuum): 55 s on 16 vCPUs (AMD EPYC).", "Together these used 5.1 vCPU-hours.", "These runs were for 6 cuts of its faces together."]}}